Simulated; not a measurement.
{"formula": "Cs2NaCoCl6", "space_group": "Immm", "property": "barrier to an ion's migration", "of": {"ion": "Na", "charge": 1, "mechanism": "vacancy", "path": "the easiest that leads in all three directions"}, "method": {"name": "r²SCAN+U+rVV10 (U = 2.3 eV on Co) in a supercell, on paths from nudged elastic bands in the learned potential PET-OMat", "program": "The DFT code, with UPET 0.3.1 and ASE 3.30 for the paths", "known_error": ""}, "notes": ["The barrier is the least energy, above the lowest form of one isolated vacancy, at which the hops that were found join into one network in three directions. The energy to make the vacancy, its binding to other defects, and zero-point motion are left out.", "The supercell has 80 atoms and repeats every 14.4 Å, with the crystal's lattice held. The vacancy is made by removing Na⁺, against a uniform background charge, so no polaron goes with it.", "The potential's own figures come from structures that the learned potential PET-OMat relaxed and DFT didn't. The potential was trained on PBE, and has no notion of charge.", "The search follows a limited number of forms and hops, and can miss a lower path.", "Fixed settings of the search for hops, unless a run says otherwise: BFGS relaxes the defect's forms to 0.015 eV/Å or for 150 steps, whichever comes first. Each hop is first relaxed halfway along, in up to 5 of the roomiest ways past the atoms in between. Only hops that may bear on a barrier, and a few more, get a band, by one of those ways. Another way gets one only if its middle lies below that band's top, so a lower way can be missed. A band starts with 5 to 9 images between its ends, and has springs of 1 eV/Å² and the improved tangent. FIRE moves it to 0.3 eV/Å or for 25 steps, and then, with its top image climbing and looser limits for the others, to 0.04 eV/Å or for 80 steps. A band that passes a resting place is split there. A top image that hasn't settled is then moved on its own, by BFGS. A hop is given up if its ends relax to other places, if over 0.12 eV/Å is left on its top image, or if an atom jumps over 2.2 Å between images. In a larger cell BFGS relaxes each form and saddle to 0.01 eV/Å or for 110 steps, with a saddle kept from moving along its unstable mode, or along its band if none is found. It counts as lost there if its fastest atom's distance to one of its 4 nearest neighbours changes by over 0.3 Å. Any band still running 120 minutes into the search is stopped, and so is any relaxation at 180 minutes.", "Fixed settings of the denser bands in PET-OMat: up to 12 hops that still have no saddle, and may decide the easiest path or the barrier that was asked for, get such bands from two starts, and keep the lower. Those have 7 to 35 images between their ends, whatever number the run has set, and springs of 5 eV/Å². FIRE moves them whole for up to 250 steps, and only then do their top images climb, by BFGS. They are given up 220 minutes into the search, and in this potential the search's other two limits on time are 180 minutes longer than usual.", "Fixed settings of DFT's correction of a hop: it takes up to 10 quasi-Newton steps, which start from the potential's force constants and move no atom over 0.2 Å. They end once the next is predicted to change the energy by under 0.02 eV, or 0.06 after the last that is allowed, and that change is added. A saddle whose first forces reach 0.15 eV/Å (rms) is also tested by a step off it, if any step is left.", "The remaining notes are on the crystal's structure and ground state.", "In our tests on five chlorides and bromides, the gap in r²SCAN with a U was up to 1.5 eV too narrow.", "r²SCAN+U+rVV10 can choose the wrong magnetic order, or give one to a crystal that really has none.", "With a U, an order of the d orbitals can distort a crystal far more than it really does."], "caution": "Some of these results are doubtful; see the notes after them.", "structure": {"cell": {"a": 7.197, "b": 7.238, "c": 10.266}, "sites": [["Cs", "4i", 0, 0, 0.2503], ["Na", "2b", 0, 0.5, 0.5], ["Co", "2d", 0.5, 0, 0.5], ["Cl", "4j", 0.5, 0, 0.2659], ["Cl", "8n", 0.2311, 0.2677, 0]], "relaxed_in": "r²SCAN+U+rVV10 (U = 2.3 eV on Co)", "starting_structure": "a calculated one from the Alexandria database"}, "values": {"barrier_in_all_three_directions_eV": 1.27, "hops_calculated_in_DFT": [{"between": "two Na sites", "length_Å": 7.24, "direction": "along ⟨111⟩", "saddle_above_the_lowest_form_eV": 1.26}, {"between": "two Na sites", "length_Å": 7.24, "direction": "along ⟨1 −1 1⟩", "saddle_above_the_lowest_form_eV": 1.27}, {"between": "two Na sites", "length_Å": 7.2, "direction": "along a", "saddle_above_the_lowest_form_eV": 1.41}, {"between": "two Na sites", "length_Å": 7.24, "direction": "along b", "saddle_above_the_lowest_form_eV": 1.42}], "neighbours_of_the_moving_ion": {"at_the_limiting_saddle": "2 Cl at 2.48 Å and 2 Cs at 3.04 to 3.48 Å", "nearest_other_atom_there": "Cl at 3.07 Å", "nearest_Cl_there_had_they_not_moved": "1.99 to 2.03 Å", "nearest_Cl_when_it_is_on_its_lattice_site": "6 at 2.74 Å"}, "by_the_learned_potential_alone": {"barrier_in_all_three_directions_without_size_correction_eV": 0.96, "energies_along_the_limiting_hop_without_size_correction_eV": [0.0, 0.27, 0.77, 0.95, 0.87, 0.83, 0.87, 0.96, 0.78, 0.28, 0.0], "limiting_hop_bows_by_Å": 0.5}}, "ground_state": {"method": "r²SCAN+U+rVV10", "program": "dft", "energy_above_hull_meV_per_atom": 31, "magnetic_order": "antiferromagnetic"}, "notes_on_the_results": {"notes": ["Those differ slightly, which adds to the error of any difference between the runs, and can by itself fail a check.", "The barrier isn't corrected for the strain between the defect and its periodic copies, which is often worth 0.1 eV. The potential's correction, from a cell of 320 atoms (20.4 Å), wasn't applied, since the potential misses r²SCAN+U+rVV10's energy for a form or saddle here by over 0.2 eV. With the larger cell's energies, the potential's own barrier would go from 0.96 to 0.89 eV. No elastic band was run there, and its forms and saddles were only relaxed again, so one of them may have turned into another.", "In the potential, and before any correction for the cell's size, the limiting hop has a resting place on the way, 0.13 eV below the saddle.", "The supercell's net moment is 0.0 μB with the vacancy at rest, and 0.0 at the saddle. Each was started from one pattern of spins, and other states of the spins or orbitals, which weren't searched, could shift the barrier.", "On the potential's vacancy and saddle, r²SCAN+U+rVV10 found forces of 0.11 eV/Å (rms). Relaxing them in r²SCAN+U+rVV10 moved atoms by up to 0.09 Å. That took 1 step for the vacancy and 2 steps for the saddle.", "Of 7 candidate hops, the potential has a finished band for each. With no correction for the cell's size, it has the limiting hop's top at 0.96 eV. The lowest hops that this calculation left to the potential are one of 10.21 Å along [1 −1 0], with its top at 1.67 eV by a path that bows 3.6 Å; one of 10.27 Å along c, at 1.69 eV by a path that bows 3.6 Å; one of 10.20 Å along [110], at 1.71 eV by a path that bows 3.7 Å.", "The easiest path, which crosses the crystal in the (1 −1 0) plane, takes 1.26 eV, by a calculation that rests partly on structures which only the potential relaxed.", "To the potential this lattice is squeezed, with a mean pressure of 0.7 GPa, which can shift its own values. PET-OMat takes no spins as input, and learned mostly from parallel ones.", "In the supercell the potential has 0.95 eV for the saddle that limits its own easiest path, and on the same structures, with no atom moved, a second potential, MACE-MPA-0, has 1.02 eV.", "The remaining notes are on the crystal's structure and ground state.", "The crystal's structure is within 0.1 Å of space group Fm-3m.", "The crystal's relaxation began in space group Fm-3m with 10 atoms in the primitive cell, and didn't keep that symmetry."]}, "run_times": {"this_property": ["The learned potential PET-OMat, relaxations and nudged elastic bands for a vacancy's hops, then single points of the smaller cell in MACE-MPA-0 (79 atoms, at least 7 paths, minima and saddles relaxed again with 319 atoms): 15 min on 16 vCPUs (AMD EPYC).", "The learned potential PET-OMat, finite-difference Hessian to precondition DFT's steps, 5 runs (79 atoms): 43 to 91 s each on 4 vCPUs, summing to 5.6 min.", "r²SCAN+U+rVV10 single point, 13 runs (79 atoms, 1 k-point, spin-polarised, charged cell): 1.8 to 6.2 min each on 16 vCPUs, summing to 49 min.", "r²SCAN+U+rVV10 single point (79 atoms, 1 k-point, spin-polarised, charged cell): 46 min on 16 vCPUs (Intel Xeon).", "Together these used 30 vCPU-hours."]}}